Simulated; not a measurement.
{"formula": "MnCrS4", "space_group": "P2/m", "property": "plasma frequency and Fermi velocity", "method": {"name": "r²SCAN+rVV10", "program": "The DFT code and BoltzTraP2 26.3.1", "known_error": "In our tests on 28 metals, its plasma frequencies missed the measured ones by 13% in the median and were mostly too high, most of all in the magnets Fe and FeSn, at 1.7 and 2.6 times the measured."}, "notes": ["BoltzTraP2 interpolated the bands from 503 irreducible k-points. The sums over the Fermi surface are at 300 K, without spin–orbit coupling. The plasma frequency is Drude's, unscreened. All electrons are taken to have one mean free path λ, which isn't calculated. Correlations that make electrons heavier are left out.", "These are the figures of the magnetic order that is given, and can change much with that order.", "The remaining notes are on the crystal's structure and ground state.", "Without a U, r²SCAN+rVV10 can turn an insulating sulfide or selenide with moments into a metal, as r²SCAN did GaV₄S₈ in our tests, though most such metals had no gap in HSE06 either.", "r²SCAN+rVV10 can give a metal moments that are too large, or that the real one lacks, and can choose the wrong order."], "structure": {"cell": {"a": 5.829, "b": 3.378, "c": 5.33, "beta": 90.13}, "sites": [["Mn", "1a", 0, 0, 0], ["Cr", "1e", 0.5, 0.5, 0], ["S", "2m", 0.332, 0, 0.2485], ["S", "2n", 0.1628, 0.5, 0.7555]], "relaxed_in": "r²SCAN+rVV10", "starting_structure": "a calculated one from the Alexandria database"}, "values": {"plasma_frequency_eV": 2.56, "rms_fermi_velocity_1e5_m_per_s": 3.55, "resistivity_times_mean_free_path_1e-16_ohm_m2": 28.2, "lowest_plasma_frequency_eV": 2.29, "highest_plasma_frequency_eV": 2.83, "resistivity_times_mean_free_path_along_best_axis_1e-16_ohm_m2": 22.3, "resistivity_times_mean_free_path_along_worst_axis_1e-16_ohm_m2": 38.7, "spin_polarisation_of_current_percent": 57}, "ground_state": {"method": "r²SCAN+rVV10", "program": "dft", "energy_above_hull_meV_per_atom": 56, "magnetic_order": "ferromagnetic"}, "notes_on_the_results": {"notes": ["The plasma frequency is 2.83 eV along b, 2.54 at 12° from a and 2.29 at 12° from the normal to the ab plane, with a root mean square of 2.56.", "The resistivity times λ is 22.3 × 10⁻¹⁶ Ω m² along b, 27.9 at 12° from a and 38.7 at 12° from the normal to the ab plane, with a harmonic mean of 28.2.", "The mean plasma frequency is 2.27 eV for the majority spin and 1.19 eV for the minority spin, which add in squares. In these sums the two spins have 0.30 and 0.05 states per eV and atom, with root-mean-square velocities of 3.38 and 4.46 × 10⁵ m/s. With one relaxation time, the current's spin polarisation is 57%, in favour of the majority spin."]}, "run_times": {"this_property": ["r²SCAN+rVV10 single point with band energies, 3 runs (6 atoms, 896 k-points, spin-polarised): from 13 s (bands at 200 k-points) to 20 s (bands at 320 k-points) on 16 vCPUs, summing to 52 s.", "BoltzTraP2, band interpolation and Boltzmann transport, 2 runs (6 atoms, 7 bands): 3 s (200 irreducible k-points) and 3 s (503 irreducible k-points) on 4 vCPUs (Intel Xeon).", "Together these used 14 vCPU-minutes."]}}